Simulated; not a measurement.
{"formula": "SrAg2GeSe4", "space_group": "Pmn2_1", "property": "spin–orbit splittings at the band edges", "method": {"name": "r²SCAN with spin–orbit coupling", "program": "dft", "known_error": "In our tests on 11 semiconductors with no atom heavier than tellurium, r²SCAN's split-off energies were typically 5% under the measured ones (in Carrier and Wei, arXiv:cond-mat/0403409), while its gaps are usually too narrow, and its spin splittings have had only one test against measurement (Sakano et al., arXiv:1205.3005)."}, "notes": ["The bands, and so the gap, were made self-consistent with spin–orbit coupling, with no atom moved.", "Coordinates of k are in the reciprocal axes of the conventional cell.", "The remaining notes are on the crystal's structure and ground state.", "r²SCAN+rVV10 puts Cu's and Ag's filled d levels too high, so such a compound's gap is typically 0.6 to 1.1 eV too narrow, and can close."], "caution": "The crystal's structure or ground state is in some doubt; see the notes after the results.", "structure": {"cell": {"a": 9.808, "b": 6.623, "c": 6.626}, "sites": [["Ag", "4b", 0.2506, 0.2217, 0], ["Sr", "2a", 0, 0.2536, 0.4555], ["Ge", "2a", 0, 0.6868, 1.0099], ["Se", "2a", 0, 0.3407, 0.9294], ["Se", "2a", 0, 0.7247, 0.3659], ["Se", "4b", 0.1992, 0.8352, 0.8856]], "relaxed_in": "r²SCAN+rVV10", "starting_structure": "a calculated one from the Alexandria database"}, "values": {"r²SCAN_gap_without_the_coupling_eV": 1.05, "r²SCAN_gap_with_the_coupling_eV": 1.05, "valence_top_at": "near k = (0.02, 0.5, 0)", "conduction_bottom_at": "Γ", "valence_spin_splitting_meV": 3, "valence_spin_splitting_coefficient_α_eV_Å": 0.12, "conduction_spin_splitting_meV": 0, "conduction_spin_splitting_coefficient_α_eV_Å": 0.05}, "ground_state": {"method": "r²SCAN+rVV10", "program": "dft", "energy_above_hull_meV_per_atom": 62, "magnetic_order": "none"}, "notes_on_the_results": {"notes": ["Without the coupling, neither edge is a threefold level that lies clear of the other bands, so no split-off energy is given.", "Spins at the valence edge: the band's two branches lie 3.3 meV apart. The edge lies 0.013 Å⁻¹ from the zone-boundary point k = (0, 0.5, 0), where time reversal makes them meet, and under 1 meV higher than the band there. Near that point they part by 2αk, with a linear coefficient α of 0.12 eV Å along [1 0 0], under 0.05 along [0 1 0], and next to nothing at right angles to both. The spins mix Rashba's pattern with Dresselhaus's. Their component along any one axis makes up at most 88% of their squared length, with each direction of k weighted by its splitting squared. Rashba's pattern makes up 83% of the spins' squared length, with the same weights.", "Spins at the conduction edge: the band's two branches lie within 1 meV of each other. Near Γ they part by 2αk, with a linear coefficient α of 0.05 eV Å along [1 0 0] and next to nothing across it. The spins keep mostly to one axis, along [0 1 0]. Their component along it makes up 98% of their squared length, with each direction of k weighted by its splitting squared. Rashba's pattern makes up 36% of the spins' squared length, with the same weights.", "The remaining notes are on the crystal's structure and ground state.", "The crystal's relaxation moved far from the starting structure.", "The crystal lies 62 meV per atom above another structure of this formula, one from OQMD in space group I222."]}, "run_times": {"this_property": ["r²SCAN single point, 2 runs (16 atoms): 21 s (24 k-points) and 48 s (96 k-points) on 4 vCPUs (AMD EPYC).", "r²SCAN single point with band energies (16 atoms, 24 k-points, bands at 66 k-points): 24 s on 16 vCPUs (AMD EPYC).", "r²SCAN single point with band energies (16 atoms, 24 k-points, bands at 25 k-points): 43 s on 4 vCPUs (AMD EPYC).", "r²SCAN+SOC single point with band energies (16 atoms, 24 k-points, with a search for the band edges over many further k-points): 2.4 min on 16 vCPUs (AMD EPYC).", "Together these used 52 vCPU-minutes."]}}